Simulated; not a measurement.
{"material": "amorphous Si₆₆N₃₄ at 2.445 g/cm³", "family": "covalent amorphous films", "design": {"base": "Si", "second": "N", "second_percent": 34, "third": null, "third_percent": 0, "fourth": null, "fourth_percent": 0, "packing": 92}, "nominal_atomic_percent": {"N": 34.0, "Si": 66.0}, "method": "One cell of this glass, which learned potentials quenched from the melt and DFT then relaxed. One cell's values scatter about the glass's. Springs hindered gas molecules from forming while it was hot, and where there is Si they also hinder any O from bonding to C or H. The density is an input. So fast a quench leaves far more dangling bonds than a real film has, and the composition may really crystallise or unmix. VASP then calculated the cells in r²SCAN+rVV10 at one k-point, without spin. A cell counts as relaxed if no force is over 0.15 eV/Å. A learned potential proposes how the ions follow a strain or a field, and directions in which it slides are pinned. That can leave one cell's modulus a fifth too high. The moduli are Voigt's averages, an upper bound. Neighbours are counted within 0.4 Å of the sum of their covalent radii but not across four-membered rings, and their means are over the atoms other than hydrogen. The mean bond length averages each kind of bond's median, and leaves out bonds to hydrogen. The formation energy is from the elements' crystals and molecules, whose runs had their own cutoff and k-meshes, with no correction. The electrons' responses are plain r²SCAN's. The spectrum is of independent electrons on a finer mesh, with the empty bands raised by HSE06's shift. The index is at 633 nm, from ε∞ in a finite field, with that spectrum's dispersion. A defect's absorption can pull a cell's index below √ε∞.", "check_against_measurements": {"summary": "Against measurements on deposited films, at their measured densities, this method's mean error, and its root-mean-square error in a change, were: Young's modulus 15% high and 31% (9 cases, and 4 with no value); index 31% high and 76% (10 cases, and 7 with no value); dielectric constant κ 4% low and 23% (13 cases, and 1 with no value). Over amorphous materials of all sorts, they were 1% high and 2% for 50 bond lengths, and 1% high and 13% for 53 coordination numbers. The index did no better than predicting no change. No formation energy or thermal conductivity was compared.", "properties": {"Young's modulus": {"bar": "missed, with an error in a change of 31%, against a bar of 22% and 143% for predicting no change", "least_change_taken_as_resolved": "37%"}, "dielectric constant κ": {"bar": "missed, with an error in a change of 23%, against a bar of 15% and 40% for predicting no change", "least_change_taken_as_resolved": "27%"}, "mean bond length": {"bar": "missed, with an error in a change of 2.7% among films, against a bar of 2% and 22% for predicting no change", "least_change_taken_as_resolved": "4%"}, "mean coordination number": {"bar": "missed, with an error in a change of 13% (15% among films), against a bar of 10% and 69% for predicting no change", "least_change_taken_as_resolved": "17%"}}, "failed": {"refractive index": "an error in a change of 76%, against a bar of 3.5% and 18% for predicting no change"}}, "atoms_in_the_cell": {"N": 34, "Si": 66}, "density_g_per_cm3": 2.445, "youngs_modulus_gpa": 144.621, "mean_coordination": 3.62, "mean_bond_length_angstrom": 2.031, "formation_energy_ev_per_atom": -0.452, "pressure_gpa": -4.299, "bulk_modulus_gpa": 92.078, "shear_modulus_gpa": 58.399, "failures": [], "structure_from_the_learned_potential": {"cubic_cell_side_angstrom": 11.653, "positions_angstrom": {"N": [[3.968, 3.799, 7.651], [1.07, 9.535, 3.858], [3.499, 10.083, 6.216], [6.784, 4.808, 7.447], [7.468, 1.464, 3.641], [4.276, 0.965, 7.423], [5.811, 2.613, 5.776], [0.615, 9.512, 6.726], [2.952, 7.711, 4.668], [7.546, 9.011, 6.105], [8.072, 10.468, 3.919], [6.789, 6.254, 10.965], [7.124, 7.476, 8.403], [5.0, 7.743, 6.621], [1.685, 7.209, 2.194], [3.554, 9.085, 2.314], [5.205, 8.703, 10.085], [4.685, 6.155, 9.032], [5.945, 11.475, 5.42], [3.018, 7.225, 11.075], [0.397, 7.01, 5.377], [10.133, 8.851, 4.866], [5.788, 10.14, 7.819], [9.186, 6.702, 6.523], [9.0, 5.475, 9.128], [5.477, 9.073, 4.247], [2.912, 8.406, 8.42], [2.738, 6.06, 6.875], [11.21, 3.9, 10.123], [2.18, 5.023, 9.482], [6.349, 7.608, 1.916], [8.271, 3.732, 5.148], [2.044, 4.995, 4.253], [5.506, 10.269, 1.502]], "Si": [[7.489, 1.767, 10.123], [2.22, 9.772, 7.477], [0.151, 4.129, 7.102], [3.485, 5.702, 10.404], [8.398, 5.432, 10.804], [8.192, 0.115, 2.782], [10.896, 2.541, 11.182], [3.776, 10.459, 1.222], [9.316, 9.36, 3.382], [11.33, 9.177, 9.988], [4.201, 8.665, 5.374], [2.282, 8.436, 3.23], [4.832, 11.136, 6.721], [2.49, 0.622, 2.033], [6.056, 7.228, 9.755], [2.052, 10.018, 11.239], [10.652, 3.087, 3.098], [0.786, 11.204, 3.247], [11.274, 1.969, 6.434], [5.713, 10.361, 9.519], [10.114, 4.114, 8.766], [0.692, 1.741, 4.392], [7.167, 3.98, 1.685], [0.204, 8.769, 5.181], [2.045, 6.366, 5.34], [1.805, 4.342, 0.951], [7.227, 3.374, 6.478], [1.895, 11.445, 9.388], [3.804, 7.126, 7.677], [8.603, 2.221, 8.118], [10.098, 10.73, 11.209], [6.158, 6.117, 1.023], [4.112, 2.007, 3.039], [8.579, 3.192, 11.607], [6.795, 10.039, 4.905], [0.798, 2.282, 1.316], [8.038, 8.297, 1.682], [2.628, 3.245, 4.505], [6.378, 8.586, 7.278], [11.291, 0.643, 9.891], [10.372, 11.061, 2.016], [3.42, 8.613, 10.093], [8.059, 6.089, 7.803], [10.753, 9.699, 7.707], [1.191, 5.601, 2.75], [10.182, 0.471, 7.847], [11.383, 7.1, 11.05], [0.772, 5.031, 10.539], [4.115, 0.758, 9.208], [4.201, 2.532, 6.511], [10.487, 5.501, 2.954], [5.267, 8.87, 2.539], [9.184, 8.482, 6.29], [10.535, 6.019, 5.488], [2.39, 4.626, 7.8], [10.023, 3.631, 5.309], [8.252, 3.015, 3.537], [5.347, 4.468, 8.484], [5.329, 2.576, 10.227], [4.15, 4.796, 0.733], [5.97, 1.343, 4.555], [9.596, 6.613, 0.877], [7.154, 10.569, 1.041], [5.227, 2.791, 1.021], [7.734, 11.14, 10.562], [1.677, 7.692, 0.491]]}}, "structure_relaxed_by_dft": {"cubic_cell_side_angstrom": 11.653, "positions_angstrom": {"N": [[3.968, 3.793, 7.675], [1.077, 9.542, 3.858], [3.502, 10.072, 6.226], [6.778, 4.835, 7.449], [7.455, 1.429, 3.648], [4.28, 0.961, 7.412], [5.804, 2.606, 5.787], [0.626, 9.538, 6.731], [2.948, 7.702, 4.683], [7.551, 8.982, 6.115], [8.086, 10.449, 3.933], [6.779, 6.246, 10.99], [7.11, 7.486, 8.446], [4.997, 7.734, 6.636], [1.658, 7.175, 2.223], [3.561, 9.047, 2.322], [5.191, 8.711, 10.089], [4.683, 6.154, 9.062], [5.936, 11.452, 5.405], [3.035, 7.213, 11.12], [0.403, 7.038, 5.41], [10.138, 8.879, 4.875], [5.789, 10.132, 7.806], [9.283, 6.79, 6.711], [8.974, 5.443, 9.169], [5.481, 9.047, 4.261], [2.919, 8.407, 8.441], [2.744, 6.051, 6.911], [11.207, 3.909, 10.198], [2.198, 5.032, 9.543], [6.376, 7.578, 1.921], [8.138, 3.831, 5.016], [2.022, 5.001, 4.286], [5.514, 10.229, 1.512]], "Si": [[7.484, 1.76, 10.078], [2.229, 9.78, 7.495], [0.187, 4.208, 7.215], [3.499, 5.704, 10.445], [8.384, 5.389, 10.833], [8.191, 0.089, 2.782], [10.927, 2.48, 11.165], [3.767, 10.421, 1.217], [9.315, 9.325, 3.385], [11.373, 9.196, 9.97], [4.198, 8.655, 5.38], [2.278, 8.416, 3.236], [4.831, 11.127, 6.71], [2.541, 0.586, 2.053], [6.045, 7.236, 9.788], [2.038, 10.008, 11.236], [10.62, 2.922, 2.867], [0.768, 11.186, 3.198], [11.089, 2.267, 6.206], [5.708, 10.353, 9.51], [10.103, 4.091, 8.829], [0.59, 1.817, 4.251], [7.172, 3.919, 1.626], [0.202, 8.789, 5.189], [2.049, 6.372, 5.378], [1.833, 4.312, 0.979], [7.226, 3.42, 6.43], [1.914, 11.446, 9.408], [3.806, 7.124, 7.703], [8.614, 2.268, 8.078], [10.083, 10.743, 11.124], [6.165, 6.079, 1.046], [4.119, 2.017, 3.058], [8.59, 3.124, 11.591], [6.804, 10.014, 4.905], [0.956, 2.178, 1.168], [8.063, 8.273, 1.676], [2.576, 3.253, 4.466], [6.377, 8.567, 7.29], [11.299, 0.667, 9.778], [10.344, 11.027, 1.958], [3.401, 8.607, 10.124], [8.073, 6.124, 7.864], [10.768, 9.812, 7.689], [1.158, 5.567, 2.778], [10.249, 0.61, 7.699], [11.384, 7.116, 11.045], [0.773, 5.055, 10.595], [4.09, 0.783, 9.195], [4.194, 2.526, 6.52], [10.489, 5.263, 2.769], [5.276, 8.837, 2.552], [9.215, 8.539, 6.326], [10.776, 5.972, 6.06], [2.393, 4.626, 7.868], [9.885, 4.074, 5.031], [8.197, 2.987, 3.479], [5.362, 4.481, 8.5], [5.327, 2.571, 10.228], [4.169, 4.756, 0.751], [5.958, 1.326, 4.561], [9.602, 6.555, 0.833], [7.142, 10.58, 1.048], [5.232, 2.726, 1.02], [7.712, 11.137, 10.551], [1.67, 7.713, 0.517]]}}, "run_times": ["melt and quenches on learned NEPs in LAMMPS, and an anneal on PET-MAD-S 1.6, 6 runs (100 atoms): 4,116 to 6,666 s each on 4 vCPUs (AMD EPYC).", "r²SCAN+rVV10 relaxation in VASP, 6 runs (100 atoms): 488 to 1,319 s each on 16 vCPUs (AMD EPYC, Intel Xeon).", "r²SCAN response to a field in VASP, with no result, 2 runs: 90 to 6,215 s each on 16 vCPUs (AMD EPYC, Intel Xeon).", "r²SCAN+rVV10 elastic constants in VASP, 6 runs (100 atoms): 1,020 to 1,833 s each on 16 vCPUs (AMD EPYC, Intel Xeon).", "HSE06 levels in VASP, 4 runs (100 atoms): 106 to 225 s each on 16 vCPUs (AMD EPYC, Intel Xeon).", "r²SCAN optical spectrum in VASP, 4 runs (100 atoms): 484 to 1,356 s each on 16 vCPUs (AMD EPYC, Intel Xeon).", "r²SCAN response to a field in VASP, 2 runs (100 atoms): 1,411 to 1,719 s each on 16 vCPUs (AMD EPYC, Intel Xeon).", "r²SCAN+rVV10 force constants in VASP, 2 runs (100 atoms): 557 to 748 s each on 16 vCPUs (AMD EPYC)."]}